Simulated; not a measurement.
{"formula": "BaInGaF6", "space_group": "P3m1", "property": "point defect", "of": {"defect": "Er on In's site"}, "method": {"name": "HSE06 supercell at one k-point, with the atoms held where r²SCAN left them after a search in PBEsol, and corrected for its size, with the 4f electrons of Er held in the core, as many as Er³⁺ has", "program": "VASP 6.6.1, with our DFT code for the band gap and the permittivities, and pydefect 0.10.1 for the correction", "known_error": "This sort of defect wasn't checked systematically, but donors' levels deeper than 0.1 eV were 0.3 eV from measured ones on average, and anion vacancies' 0.5 eV; any level at which the 4f shell of Er gains or loses an electron is missing, and so is any charge that needs one."}, "notes": ["Charges from +2 to 0 were calculated, in a supercell of 54 atoms whose images lie 9.9 Å apart. There, at one mean-value k-point, away from Γ, VASP relaxed twelve defect structures with PBEsol, and then, with r²SCAN, the best at each charge that the defect held. A relaxation stops, often at its first step in the second functional, once it is predicted to gain under 4 meV more in the first or 8 meV in the second, and that gain is counted. One that runs out of steps may have up to 50 meV left. The size correction (after Kumagai and Oba) uses a static permittivity of 19 to 29 by axis.", "Only the nearest neighbours are listed, so longer bonds may be left out.", "The remaining notes are on the crystal's structure and ground state.", "The gap of a halide in r²SCAN is typically 25 to 35% too narrow, by our tests."], "caution": "Some of these results are doubtful; see the notes after them.", "structure": {"cell": {"a": 5.736, "c": 4.709}, "sites": [["Ba", "1a", 0, 0, 0], ["In", "1b", "1/3", "2/3", 0.4682], ["Ga", "1c", "2/3", "1/3", 0.6732], ["F", "3d", 0.5093, 0.4907, 0.9032], ["F", "3d", 0.8302, 0.1698, 0.4653]], "relaxed_in": "r²SCAN", "starting_structure": "a calculated one from the Alexandria database"}, "values": {"host_band_gap_eV": 4.81, "stable_charges": [2, 0], "further_charges_may_be_stable": true, "transition_levels": [{"charges": "+2/0", "above_valence_band_eV": 2.49, "below_conduction_band_eV": 2.32}]}, "ground_state": {"method": "r²SCAN", "program": "our DFT code", "energy_above_hull_meV_per_atom": 43, "magnetic_order": "none"}, "notes_on_the_results": {"notes": ["VASP then ran HSE06 on three of the defect's structures and on the perfect cell, with the atoms held. Those are the states that were stable in r²SCAN or might become so, and the hybrid hasn't tested any other charge. The valence-band top is the perfect cell's highest level, moved by r²SCAN's step from its k-point to the true top, and the gap of 4.8 eV is HSE06's by our DFT code.", "As the Fermi level rises through the gap, the defect's charge goes from +2 to 0. (+2/0) lies 2.49 eV above the valence-band top and 2.32 eV below the conduction-band bottom. It takes more than one electron at once (negative U), and there the charge +1 lies 0.78 eV higher. No negative state was found to be stable in the gap.", "Counting from the valence-band top, the study from r²SCAN's energies, in the same gap, has (+2/0) at 2.46 eV.", "At a charge of +2, it has 9 F at 2.22 to 3.17 Å, where In had 12 F at 2.69 to 3.18 Å (of which 3 F are now 3.40 to 3.55 Å away), and lies 0.3 Å off the site, and 3 F atoms have moved 0.7 to 0.9 Å towards the defect's site. At a charge of 0, it has 7 F at 2.10 to 2.29 Å, where In had 12 F at 2.69 to 3.18 Å (of which 5 F are now 3.42 to 3.68 Å away), and lies 0.5 Å off the site, and 3 F atoms have moved 1.0 to 1.1 Å towards the defect's site.", "At a charge of 0 at least one starting structure didn't settle, or rearranged the whole cell, and is left out. The 4f electrons of Er are held in the core, so any band edge, level or trapping that they would bring is left out. No run was made at a negative charge, since the search stops where PBEsol shows no level of the defect's own for more electrons, so such a state isn't ruled out.", "HSE06 often makes so wide a gap too narrow, by a few tenths of an eV or, in the widest, by over 2 eV, so levels may lie further from one edge or both than is given, and one just inside the true gap may be missed."]}, "run_times": {"this_property": ["Our DFT code, r²SCAN single point (9 atoms, 80 k-points): 8 s on 4 vCPUs (Intel Xeon).", "Our DFT code, HSE06 single point (9 atoms, 48 k-points): 15 s on 16 vCPUs (Intel Xeon).", "Our DFT code, r²SCAN single point with band energies (9 atoms, 150 k-points, bands at 4 k-points): 9 s on 4 vCPUs (Intel Xeon).", "Our DFT code, r²SCAN DFPT Γ-point phonons, permittivity and Born charges with their ground state (9 atoms, 80 k-points, further k-points of its own for the field's response): 34 s on 16 vCPUs (Intel Xeon).", "pydefect, finite-size charge corrections, 11 runs: 2 to 3 s each on 4 vCPUs (AMD EPYC), summing to 28 s.", "Its runs, timed or not, include those on the perfect crystal, and the semilocal search for the defect's structures."]}}